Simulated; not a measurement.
{"formula": "ScTa4S8", "space_group": "P6_3/mmc", "property": "relaxed structure and formation energy", "method": {"name": "r²SCAN", "program": "dft", "known_error": "On compounds other than oxides and halides in our tests, it missed measured formation enthalpies by 0.06 eV per atom and volumes by 1.6% on average. Its competing phases and elements may have used any of our builds. Put on one zero, their energies agreed within 0.13 meV per atom in nine of ten, but about one magnetic run in fifty ended in another state."}, "notes": ["A learned potential took the relaxation's first steps, and DFT finished it. No distortion of lower symmetry was looked for, except any that an order of spins or orbitals brings, so the crystal may be unstable against one.", "The values with spin–orbit coupling rest on a further run, with no atom moved. All the others leave it out.", "The hull is built from a list of measured and predicted phases of these elements, in the same method. Most of those were relaxed by a learned potential and then loosely by DFT, which in a few left the potential's cell as it was.", "In our tests the cohesive energies of 22 transition metals missed by 0.4 eV per atom on average, and a compound carries its elements' errors in proportion.", "The states at the Fermi level are averaged over about 0.1 eV.", "A label such as Ta1 counts that element's sites, in the structure's order.", "Our list of phases has no other structure of this formula, so none was compared."], "structure": {"cell": {"a": 6.668, "c": 12.943}, "sites": [["Sc", "2a", 0, 0, 0], ["Ta", "2b", 0, 0, 0.25], ["Ta", "6h", 0.4943, 0.9886, 0.25], ["S", "4f", "1/3", "2/3", 0.1273], ["S", "12k", 0.1681, 0.3362, 0.6297]], "relaxed_in": "r²SCAN", "before_relaxation": {"source": "a guess, made by putting other elements into another crystal's structure, and relaxing or resizing it with learned potentials", "space_group": "P6_3/mmc", "cell": {"a": 6.685, "c": 13.064}, "sites": [["Sc", "2a", 0, 0, 0], ["Ta", "2b", 0, 0, 0.25], ["Ta", "6h", 0.4944, 0.9888, 0.25], ["S", "4f", "1/3", "2/3", 0.129], ["S", "12k", 0.1677, 0.3354, 0.6304]]}}, "values": {"formation_energy_eV_per_atom": -1.48, "energy_above_hull_meV_per_atom": 0, "cohesive_energy_eV_per_atom": 6.06, "band_gap_eV": 0.0, "states_at_fermi_level_per_eV_per_atom": 0.34, "unenhanced_sommerfeld_coefficient_mJ_per_K2_per_mol_of_atoms": 0.81, "density_g_per_cm3": 6.83, "volume_Å3_per_atom": 19.17, "magnetic_order": "none", "formation_energy_with_spin_orbit_eV_per_atom": -1.474, "band_gap_with_spin_orbit_eV": 0.0, "states_at_fermi_level_with_spin_orbit_per_eV_per_atom": 0.33, "dimensions_of_bonding": 3, "is_polar": false, "nearest_neighbours_Å": {"Ta–S": 2.45, "Sc–S": 2.57}, "neighbours": {"Sc": "6 S at 2.57 Å and 2 Ta at 3.24 Å [ScS₆ octahedron, angles 82 to 98°]", "Ta1": "6 S at 2.49 Å, 2 Sc at 3.24 Å and 6 Ta at 3.33 Å [TaS₆ trigonal prism]", "Ta2": "6 S (2 at 2.45 and 4 at 2.50 Å) and 6 Ta (2 at 3.22, 2 at 3.33 and 2 at 3.45 Å) [TaS₆ trigonal prism]", "S1": "3 Ta at 2.45 Å", "S2": "3 Ta (1 at 2.49 and 2 at 2.50 Å) and 1 Sc at 2.57 Å"}, "lowest_mixture_of_other_formulas": [{"formula": "ScTa3S6", "space_group": "P6_322", "share_of_atoms": 0.769, "formation_energy_eV_per_atom": -1.546, "structure_is_from": "our own calculations"}, {"formula": "TaS2", "space_group": "P6_3/mmc", "share_of_atoms": 0.231, "formation_energy_eV_per_atom": -1.2, "structure_is_from": "the Materials Project"}], "energy_above_that_mixture_meV_per_atom": -15}, "notes_on_the_results": {"notes": ["Through its 6 S, Sc shares faces with 2 Ta, and corners with 12 Ta. Through its 6 S, Ta1 shares faces with 2 Sc, and edges with 6 Ta. Through its 6 S, Ta2 shares edges with 6 Ta, and corners with 4 Sc.", "The formation energy is relative to hcp Sc (ferromagnetic in r²SCAN, unlike the real metal; the moments lower that metal by about 40 meV per Sc atom), bcc Ta and orthorhombic S₈.", "The relaxed crystal is itself among the listed phases, one built by analogy with a form of TiNb₄S₈.", "Weak moments appear on a coarse mesh of k-points, but not on the finest."]}, "run_times": {"relaxation_and_ground_state": ["The learned potential PET-MAD, first guess at the structure, which DFT may not use (26 atoms): 12 s on 4 vCPUs (Intel Xeon).", "r²SCAN single point, 2 runs (26 atoms): 15 s (81 k-points, light settings) and 31 s (32 k-points, spin-polarised) on 4 vCPUs (AMD EPYC).", "r²SCAN single point, 10 runs (spin-polarised): from 10 s (26 atoms, 81 k-points, light settings) to 3.8 min (52 atoms, 54 k-points, light settings) on 16 vCPUs (AMD EPYC), summing to 8.3 min.", "r²SCAN relaxation (26 atoms, 108 k-points, spin-polarised, 5 steps): 28 s on 16 vCPUs (AMD EPYC).", "r²SCAN single point with band energies (26 atoms, 108 k-points, bands at 60 k-points): 17 s on 16 vCPUs (AMD EPYC).", "r²SCAN single point with density of states (26 atoms, 75 k-points, 600-point k-mesh for the density of states): 22 s on 16 vCPUs (AMD EPYC).", "r²SCAN+SOC single point with density of states (26 atoms, 75 k-points, 600-point k-mesh for the density of states): 44 s on 16 vCPUs (AMD EPYC).", "Together these used 2.8 vCPU-hours."]}}